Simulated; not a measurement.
{"formula": "Sc6BiSb2Te3", "space_group": "C2/m", "property": "relaxed structure and formation energy", "method": {"name": "r²SCAN+rVV10", "program": "dft"}, "notes": ["A learned potential took the relaxation's first steps, and DFT finished it. No distortion of lower symmetry was looked for, except any that an order of spins or orbitals brings, so the crystal may be unstable against one.", "The values with spin–orbit coupling rest on a further run, with no atom moved. All the others leave it out.", "The hull is built from a list of measured and predicted phases of these elements, in the same method. Most of those were relaxed by a learned potential and then loosely by DFT, which in a few left the potential's cell as it was.", "In our tests the cohesive energies of 22 transition metals missed by 0.4 eV per atom on average, and a compound carries its elements' errors in proportion.", "Without spin–orbit coupling, which lowers free atoms of Tl, Pb, Bi and Po, the cohesive energy is too high.", "The states at the Fermi level are averaged over about 0.1 eV.", "A label such as Sc1 counts that element's sites, in the structure's order.", "The formation energy is relative to hcp Sc (ferromagnetic in r²SCAN+rVV10, unlike the real metal; the moments lower that metal by about 40 meV per Sc atom), rhombohedral Bi, rhombohedral Sb and trigonal Te.", "Our list of phases has no other structure of this formula, so none was compared."], "structure": {"cell": {"a": 18.155, "b": 4.157, "c": 8.327, "beta": 103.29}, "sites": [["Sc", "4i", 0.1676, 0, 0.094], ["Sc", "4i", 0.1699, 0, 0.577], ["Sc", "4i", 0.496, 0, 0.7483], ["Bi", "2a", 0, 0, 0], ["Sb", "4i", 0.333, 0, 0.666], ["Te", "2c", 0, 0, 0.5], ["Te", "4i", 0.3348, 0, 0.1663]], "relaxed_in": "r²SCAN+rVV10", "before_relaxation": {"source": "a calculated one from the Alexandria database", "space_group": "C2/m", "cell": {"a": 18.279, "b": 4.18, "c": 8.373, "beta": 103.4}, "sites": [["Sc", "4i", 0.1684, 0, 0.0941], ["Sc", "4i", 0.17, 0, 0.5773], ["Sc", "4i", 0.4959, 0, 0.7474], ["Bi", "2a", 0, 0, 0], ["Sb", "4i", 0.3331, 0, 0.6661], ["Te", "2c", 0, 0, 0.5], ["Te", "4i", 0.3351, 0, 0.1665]]}}, "values": {"formation_energy_eV_per_atom": -1.197, "energy_above_hull_meV_per_atom": 36, "cohesive_energy_eV_per_atom": 4.61, "band_gap_eV": 0.0, "states_at_fermi_level_per_eV_per_atom": 0.52, "unenhanced_sommerfeld_coefficient_mJ_per_K2_per_mol_of_atoms": 1.21, "density_g_per_cm3": 6.0, "volume_Å3_per_atom": 25.48, "magnetic_order": "none", "formation_energy_with_spin_orbit_eV_per_atom": -1.189, "band_gap_with_spin_orbit_eV": 0.0, "states_at_fermi_level_with_spin_orbit_per_eV_per_atom": 0.52, "dimensions_of_bonding": 3, "is_polar": false, "nearest_neighbours_Å": {"Sc–Sb": 2.88, "Sc–Bi": 2.94, "Sc–Te": 2.94}, "neighbours": {"Sc1": "2 Sb at 2.88 Å, 3 Te (1 at 2.96 and 2 at 3.00 Å) and 1 Bi at 2.96 Å", "Sc2": "3 Sb (1 at 2.88 and 2 at 2.89 Å) and 3 Te at 3.00 Å", "Sc3": "1 Sb at 2.88 Å, 2 Bi at 2.94 Å and 3 Te (2 at 2.94 and 1 at 2.99 Å)", "Bi": "6 Sc (4 at 2.94 and 2 at 2.96 Å) [octahedron]", "Sb": "6 Sc (4 at 2.88 and 2 at 2.89 Å) [octahedron]", "Te1 and Te2": "6 Sc at 2.94 to 3.00 Å [TeSc₆ octahedron]"}, "lowest_mixture_of_other_formulas": [{"formula": "Sc2SbTe", "space_group": "P6_3/mmc", "share_of_atoms": 0.667, "formation_energy_eV_per_atom": -1.286, "structure_is_by_analogy": true}, {"formula": "Sc2BiTe", "space_group": "Pbcm", "share_of_atoms": 0.333, "formation_energy_eV_per_atom": -1.129, "structure_is_from": "OQMD"}], "energy_above_that_mixture_meV_per_atom": 36}, "notes_on_the_results": {"notes": ["Through its 3 Te, each Sc shares edges with 3 Sc, and corners with 9 Sc (Sc–Te–Sc 87 to 180°). That count leaves out Bi and Sb.", "No lower state came from starting with parallel spins."], "on_the_method": {"known_error": "On compounds with a large volume per atom in our tests, it missed measured formation enthalpies by 0.06 eV per atom and volumes by 1.7% on average. Its competing phases and elements may have used any of our builds. Put on one zero, their energies agreed within 0.13 meV per atom in nine of ten, but about one magnetic run in fifty ended in another state."}}, "run_times": {"relaxation_and_ground_state": ["The learned potential PET-MAD, first guess at the structure, which DFT may not use (12 atoms): 13 s on 4 vCPUs (Intel Xeon).", "r²SCAN+rVV10 single point (12 atoms, 36 k-points, spin-polarised): 19 s on 4 vCPUs (AMD EPYC).", "r²SCAN+rVV10 single point, 4 runs (12 atoms): from 5 s (120 k-points, light settings) to 14 s (288 k-points) on 16 vCPUs (AMD EPYC), summing to 37 s.", "r²SCAN+rVV10 relaxation (12 atoms, 135 k-points, 5 steps): 20 s on 16 vCPUs (AMD EPYC).", "r²SCAN+rVV10 single point with band energies (12 atoms, 160 k-points, bands at 225 k-points): 20 s on 16 vCPUs (AMD EPYC).", "r²SCAN+rVV10 single point with density of states (12 atoms, 80 k-points, 640-point k-mesh for the density of states): 17 s on 16 vCPUs (AMD EPYC).", "r²SCAN+rVV10+SOC single point with density of states (12 atoms, 80 k-points, 640-point k-mesh for the density of states): 63 s on 16 vCPUs (AMD EPYC).", "Together these used 44 vCPU-minutes."]}}